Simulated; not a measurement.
{"formula": "FeCo3", "space_group": "I4/mmm", "property": "magnetic ground state among collinear orders", "method": {"name": "r²SCAN", "program": "dft", "known_error": "On metals of V to Ni other than oxides and halides in our tests, it told rightly whether a magnet has a net moment or is an antiferromagnet in 82 of 96, made strong magnets' net moments 14% too large on average, and gave moments to 13 of 22 that have no magnetic order. Its competing phases and elements may have used one too. Put on one zero, their energies agreed within 0.13 meV per atom in nine of ten, but about one magnetic run in fifty ended in another state."}, "notes": ["The moments are spins alone, and a site's is that within a sphere whose radius is about 0.4 of its atom's shortest bond.", "A label such as Co1 counts that element's sites, in the structure's order.", "Moments that are too large can reverse the polarisation's sign, as they do in iron.", "r²SCAN puts the magnetic metals Cr, Fe and Co too low in energy beside many of their compounds, so one that has been made can seem unstable, most of all where that element is among its competing phases.", "In our tests r²SCAN made most magnetic metals' net moments too large, a few by over half. A weak moment can be several times too large, and even a large one may not be real."], "caution": "Some of these results are doubtful; see the notes after them.", "values": {"magnetic_order": "ferromagnetic", "kind_of_order_is_decided_in_this_method": true, "net_moment_μB_per_formula_unit": 8.16, "magnetisation_T": 2.15, "site_moments_μB": {"Fe": 2.9, "Co1": 1.9, "Co2": 1.91, "Co3": 1.91}, "spin_polarisation_at_fermi_level_percent": -56, "list_of_orders": [{"order": "parallel spins", "energy_meV_per_magnetic_atom": 0}, {"order": "spins opposed in half of the Co1–Fe pairs at 2.49 Å, half of the Co2–Co3 pairs at 2.49 Å, none of the Co3–Fe pairs at 2.50 Å and none of the Co1–Co1 pairs at 2.50 Å", "energy_meV_per_magnetic_atom": 212}, {"order": "spins opposed in none of the Co1–Fe pairs at 2.49 Å, all of the Co2–Co3 pairs at 2.49 Å, all of the Co3–Fe pairs at 2.50 Å and none of the Co1–Co1 pairs at 2.50 Å", "energy_meV_per_magnetic_atom": 225}, {"order": "Co opposed to Fe (spins opposed in all of the Co1–Fe pairs at 2.49 Å, none of the Co2–Co3 pairs at 2.49 Å, all of the Co3–Fe pairs at 2.50 Å and none of the Co1–Co1 pairs at 2.50 Å) (2.3 μB on Fe)", "energy_meV_per_magnetic_atom": 337}]}, "structure": {"cell": {"a": 3.529, "c": 14.196}, "sites": [["Fe", "4e", 0, 0, 0.1234], ["Co", "4c", 0, 0.5, 0], ["Co", "4d", 0, 0.5, 0.25], ["Co", "4e", 0, 0, 0.3734]], "relaxed_in": "r²SCAN", "starting_structure": "a calculated one from the Alexandria database"}, "ground_state": {"method": "r²SCAN", "program": "dft", "energy_above_hull_meV_per_atom": 101}, "notes_on_the_results": {"notes": ["By their coarse meshes of k-points, the list's energies can be several meV off.", "The polarisation is averaged over about 0.1 eV, and is negative since it favours the minority spin.", "This is the lowest state found from 24 collinear starts. The list's distances and energies, per Fe or Co atom, are from rougher runs with fewer k-points, on the structure relaxed from parallel spins. With the two compared states relaxed and with the full k-points, the best other state lies 193 meV per Fe or Co atom higher. The list leaves out further states, from +264 up."]}}